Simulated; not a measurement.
{"conductor": "Cu (fcc)", "boundary": "Σ59 (7-13)[11-2] symmetric tilt boundary", "disorientation_deg": 46.0, "series": ["The resistance of grain boundaries in Cu (fcc): symmetric tilt about [11-2]", "The resistance of the Σ59 (7-13)[11-2] symmetric tilt boundary in cubic conductors"], "method": "Landauer transmission at zero bias between two semi-infinite perfect crystals, from plane-wave PAW DFT in our DFT code, in r²SCAN, PBEsol and LAK (the meta-GGA of Lebeda, Aschebrock and Kümmel), all on one structure. The junction's potential comes from a slab of 102 atoms, with about 15 Å or more of each crystal, k-points that span 38 Å or more, a Gaussian smearing of 0.1 eV and no search for lower electronic states. The program then solved that slab again with Fermi–Dirac occupations at 300 K, on k-points that it chose for an error of 1% in the resistance (128 inequivalent ones in r²SCAN, where the table of runs counts the first run's). Each crystal's potential comes from a bulk run of its own. The plane waves fade out smoothly around 450 eV in r²SCAN, 360 eV in PBEsol and 570 eV in LAK. The conductance per area, G, is averaged over the electrons' energies at 300 K, with the atoms at rest, and is summed over 1,923 inequivalent k-points in r²SCAN, which the program refined. With G₁ and G₂ the perfect crystals' ballistic conductances, the specific resistance is 1/G − (1/G₁ + 1/G₂)/2, a formula that takes the arriving electrons' directions to be randomised. 1 fΩ m² is 10⁻¹⁵ Ω m².", "structure_found_by": "The clean boundary is flat, ordered and at 0 K. 1,338 trials on interatomic potentials, ranked by the learned potential PET-MAD, proposed its forms. r²SCAN relaxed the best in a periodic bicrystal, whose boundaries are about 12 Å apart, and this is the lowest that ended soundly, or the simplest that ties with it. It was then set between two perfect crystals at r²SCAN's lattice, which were held at the offset of that bicrystal's grains, and r²SCAN relaxed the 18 Å between them again, in a slab with about 7 Å or more of each.", "tests": "On 15 ordered grain boundaries in 11 conductors, 25 Å of each crystal in the slab changed the resistance by at most 0.5%. Relaxing a region about 10 Å thicker around each of those boundaries changed its resistance by at most 2%. As a second code, SIESTA with TBtrans repeated 200 of our smaller ordered boundaries in PBEsol, on the same structures and by the same formula. Of those, 95 had a guest, and 183 were drawn at random. It gave no result on 2 more. Our DFT code's whole resistance differed from SIESTA's by a median 1.3%, and by at most 20%.", "lab_check": "This method missed its lab check. As a share of what measured polycrystals show for each boundary crossed, which is itself uncertain by up to twofold, the median resistance of clean coincidence boundaries was about 90% in Al, 20% in Cu and 20% in Ni. Against less certain measurements it was about 50% in Au and 80% in Mo. Aluminium's coherent twin resisted 9 times as much as in its one measurement, in each of two programs. Earlier studies by this method missed too, as real boundaries in bulk metals resisted more than the calculated ones.", "results": {"r²SCAN": {"specific_resistance_fOhm_m2": 0.151, "conductance_per_fOhm_m2": 0.9786, "perfect_crystal's_ballistic_conductance_per_fOhm_m2": 1.15, "percent_of_channels_reflected": 14.8, "program's_estimate_of_the_k_sum's_error_in_the_conductance_percent": 0.3}, "PBEsol": {"specific_resistance_fOhm_m2": 0.149, "conductance_per_fOhm_m2": 0.9824, "perfect_crystal's_ballistic_conductance_per_fOhm_m2": 1.15, "percent_of_channels_reflected": 14.6, "program's_estimate_of_the_k_sum's_error_in_the_conductance_percent": 0.4}, "LAK": {"specific_resistance_fOhm_m2": 0.156, "conductance_per_fOhm_m2": 0.9715, "perfect_crystal's_ballistic_conductance_per_fOhm_m2": 1.15, "percent_of_channels_reflected": 15.2, "program's_estimate_of_the_k_sum's_error_in_the_conductance_percent": 0.2}}, "range_across_methods_as_percent_of_their_mean": 4.9, "resistivity_that_one_such_boundary_across_a_line_every_10_nm_would_add_uOhm_cm": {"r²SCAN": 1.51, "PBEsol": 1.49, "LAK": 1.56}, "the_boundary": {"about": "In r²SCAN, for the clean boundary in the periodic bicrystal. A bond joins atoms within 3.05 Å. An atom is disturbed if its neighbours lie, as a root mean square, over a tenth of the shortest bond from their places in either grain.", "lattice_constants_A": [3.576, 3.576, 3.576], "energy_J_m2": 1.018, "excess_volume_A3_per_A2": 0.34, "repeat's_area_A2": 24.6, "the_boundary's_plane_is": "a mirror", "disturbed_atoms_per_nm2": 32.6, "net_bonds_missing_per_nm2": 16.3, "shortest_distances_A": {"bicrystal": {"Cu–Cu": 2.24}, "bulk": {"Cu–Cu": 2.53}}}, "its_electrons": {"method": "r²SCAN", "percent_reflected_at_0.15_eV_below_the_Fermi_level_at_it_and_0.15_eV_above": [14, 15, 16], "least_and_most_Bader_charge_e": {"between_the_crystals": {"Cu": [-0.05, 0.09]}, "in_the_lower_crystal": {"Cu": 0.0}}}, "structure": {"repeat_in_the_plane_A": [[4.3793, 0.0, 0.0], [0.7299, 5.6063, 0.0]], "lower_crystal": {"fills_the_heights_below_A": 3.426, "vectors_A": [[-4.3793, 0.0, 0.0], [-0.7299, -5.6063, 0.0], [-0.7299, 2.3755, 0.4655]], "atoms_A": [["Cu", 2.92, 1.615, 5.987]]}, "atoms_between_A": [["Cu", 3.651, 0.95, 3.657], ["Cu", 2.919, 3.325, 4.121], ["Cu", 1.462, 0.094, 4.587], ["Cu", 0.73, 2.474, 5.054], ["Cu", 4.378, 4.847, 5.518], ["Cu", 2.919, 1.619, 5.986], ["Cu", 2.188, 3.988, 6.454], ["Cu", 0.732, 0.761, 6.9], ["Cu", 4.381, 3.139, 7.381], ["Cu", 3.636, 5.518, 7.841], ["Cu", 2.201, 2.281, 8.335], ["Cu", 1.447, 4.659, 8.776], ["Cu", 4.403, 1.404, 9.19], ["Cu", 3.654, 3.858, 9.707], ["Cu", 2.148, 0.521, 10.205], ["Cu", 1.475, 3.019, 10.663], ["Cu", 0.691, 5.298, 11.198], ["Cu", 3.651, 2.104, 11.317], ["Cu", 1.474, 1.29, 12.439], ["Cu", 2.893, 4.381, 12.439], ["Cu", 3.651, 2.104, 13.56], ["Cu", 0.691, 5.298, 13.68], ["Cu", 1.475, 3.019, 14.214], ["Cu", 2.148, 0.521, 14.672], ["Cu", 3.654, 3.858, 15.17], ["Cu", 4.403, 1.404, 15.687], ["Cu", 1.447, 4.659, 16.101], ["Cu", 2.201, 2.281, 16.542], ["Cu", 3.636, 5.518, 17.036], ["Cu", 4.381, 3.139, 17.496], ["Cu", 0.732, 0.761, 17.977], ["Cu", 2.188, 3.988, 18.423], ["Cu", 2.919, 1.619, 18.891], ["Cu", 4.378, 4.847, 19.359], ["Cu", 0.73, 2.474, 19.823], ["Cu", 1.462, 0.094, 20.29], ["Cu", 2.919, 3.325, 20.756], ["Cu", 3.651, 0.95, 21.22]], "upper_crystal": {"fills_the_heights_above_A": 21.451, "vectors_A": [[4.3793, 0.0, 0.0], [0.7299, 5.6063, 0.0], [0.7299, -2.3755, 0.4655]], "atoms_A": [["Cu", 2.19, 3.991, 18.425]]}}, "run_times": ["r²SCAN relaxation between two leads, in our DFT code (68 atoms): 10 s on one H200.", "r²SCAN transmission in our DFT code (102 atoms): 168 s on one H200.", "PBEsol transmission in our DFT code (102 atoms): 166 s on one H200.", "LAK transmission in our DFT code (102 atoms): 223 s on one H200."]}